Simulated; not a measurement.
{"formula": "CuNbO3", "space_group": "R-3", "property": "refractive index and optical absorption", "method": {"name": "r²SCAN by independent particles, moved to HSE06's gap, without excitons, local fields, phonons or spin–orbit coupling", "program": "dft", "known_error": "In our tests on 54 crystals with direct gaps over 1.2 eV, it missed the refractive index measured below the gap by 3% on average, while Abbe numbers were about a quarter too high, and absorption near the edge was often only half the measured."}, "notes": ["The onsets share the error of HSE06's gap. In our tests on 25 oxides of early transition metals to which it gave 2 to 4 eV, HSE06 missed the measured gap, mostly an edge of absorption, by 0.4 eV on average, and was usually too wide.", "Coordinates of k are in the reciprocal axes of the conventional cell.", "The remaining notes are on the crystal's structure and ground state.", "r²SCAN binds monovalent Cu in oxides too weakly against divalent Cu and the metal, by about 0.1 eV for each Cu atom in our test against measurement. So it makes Cu₂O unstable against CuO and Cu, though the real one is stable.", "r²SCAN puts Cu's and Ag's filled d levels too high, so such a compound's gap is typically 0.8 to 1.5 eV too narrow, and can close."], "caution": "The crystal's structure or ground state is in some doubt; see the notes after the results.", "values": {"refractive_index_at_long_wavelengths": 2.74, "electronic_permittivity": 7.49, "refractive_index_at_589_nm": 3.25, "refractive_index_at_589_nm_by_polarisation": {"across c": 3.34, "along c": 3.06}, "birefringence_at_long_wavelengths": 0.227, "birefringence_at_589_nm": 0.281, "abbe_number": null, "onset_of_direct_absorption_at_1_per_μm_eV": 2.41, "onset_above_band_gap_eV": 0.0, "onset_of_direct_absorption_at_10_per_μm_eV": 2.53, "direct_absorption_at_589_nm_per_μm": 0, "efficiency_of_an_ideal_solar_cell_0.5_μm_thick_by_direct_absorption_percent": 14.1}, "structure": {"cell": {"a": 5.259, "c": 14.244}, "sites": [["Cu", "6c", 0, 0, 0.128], ["Nb", "6c", 0, 0, 0.3523], ["O", "18f", 0.0138, 0.3719, 0.923]], "relaxed_in": "r²SCAN", "starting_structure": "a calculated one from the Open Quantum Materials Database"}, "ground_state": {"method": "r²SCAN", "program": "dft", "energy_above_hull_meV_per_atom": 106, "magnetic_order": "none"}, "notes_on_the_results": {"notes": ["Every transition is moved up by 1.09 eV, which makes the least direct gap 2.41 eV, as in HSE06. That is also its band gap.", "The transition across r²SCAN's least direct gap, at a point near k = (0.06, 0.43, 0.46), is weak: its Kane energy 2|p|²/m is 0.03 eV, as a mean over polarisations (0.04 across c and 0.00 along c). No transition at that point up to 3.0 eV higher has a mean Kane energy of 1 eV.", "The polarisations' onsets lie close together: their spread, from where one reaches 1 per μm to where all do, is 0.05 eV.", "Up to 9 eV, the mean ε₂, smoothed by 0.1 eV, has peaks of 14 at 3.3 eV and 6.3 at 7.3 eV.", "The mean index rises by 1.2792 from 656 to 486 nm, for an Abbe number of 1.8, which doesn't count, since the crystal absorbs at or near those wavelengths.", "Sunlight (AM1.5G) offers 7.4 mA/cm² above the band gap of 2.41 eV, of which a film 500 nm thick on a mirror, with no reflection at its front, absorbs 7.3. With only the radiative loss of a perfect absorber with that gap, a film's efficiency would be 14.1%.", "The remaining notes are on the crystal's structure and ground state.", "Another structure of this formula, a measured one (COD 1530352) in space group C2/m, lies 74 meV per atom below the crystal."]}, "run_times": {"this_property": ["HSE06 single point with band energies (10 atoms, 5×5×5 k-mesh, bands at 9 k-points): 20 s on 16 vCPUs (AMD EPYC).", "r²SCAN single point with independent-particle optics (10 atoms, 162 k-points, 81-point k-mesh for the optics, 87 bands, k·p interpolation between the k-points): 26 s on 4 vCPUs (AMD EPYC).", "r²SCAN single point with independent-particle optics (10 atoms, 162 k-points, 1 k-point for the optics, 24 empty bands): 9 s on 4 vCPUs (AMD EPYC).", "Together these used 7.7 vCPU-minutes."]}}